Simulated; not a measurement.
{"material": "amorphous SiO₂/largely crystalline HfO₂ with an oxide layer of 75% Lu and 25% Pm", "family": "dipole layers between amorphous silica and largely crystalline hafnia", "design": {"dopant": "Pm", "codopant": "Lu", "share": 75}, "added_cations_1e14_per_cm2": {"Lu": 5.44, "Pm": 1.81}, "method": "Learned potentials made this structure. NEP89 quenched the two films, and PET-MAD relaxed them, and then, with every mass set to 25 u, melted the middle of the stack at 5000 K, held it at 3200 K for 4.5 ps, cooled it to 1400 K in 9 ps and then to 100 K, and relaxed it. r²SCAN in our DFT code at 500 eV (PAW, Γ point, dipole correction) then relaxed it for up to 12 steps, towards 0.12 eV/Å. Atoms tagged 0 stayed where the potentials put them, and those tagged 2 moved as one body. The undoped stacks' and crystalline oxides' values were calculated beforehand in our DFT code, with the same PAW files. A threshold shift is the vacuum step of a blank, which is the same stack with a layer of HfO₂, less this stack's. The learned potential is poor for open 4f shells, so it melted La in place of Pm, and only the DFT relaxation tells the two apart. There Pm is trivalent, with its 4f electrons held in the core, so their levels are left out of the gap.", "check_against_measurements": "This method missed its check: for six elements, differences between mean shifts were 0.32 V off, where 0.25 was allowed and predicting no change gives 0.44. That supports a large change's direction, and not its size. The other quantities are unchecked. No measured shift was compared for Lu. No measured shift was compared for Pm.", "limits": "There is no silicon channel, gate metal or fixed charge, and the layer was put at the interface by hand. The potentials have no explicit long-range electrostatics. PET-MAD's energies favour large dipoles more than r²SCAN's do, so it probably exaggerates differences between layers. The slab's free faces can set its gap. The melt's height is fixed by an assumed volume for each oxide, which the added thickness mostly repeats.", "note": "This is one small glass. Its step scatters from glass to glass by 0.6 to 1.2 V, depending on the layer, so only the mean of many is a prediction. A state's shares are as our DFT code divides it among the atoms, and another division would give other shares.", "caution": "Some of these results are doubtful; see the notes after them.", "zero_of_the_shifts": "The blank only adds HfO₂ to HfO₂, which should shift nothing, yet its vacuum step lies 0.26 ± 0.05 V from that of the stack with no layer, for an unknown cause. So the zero of these shifts is unsure by about that much, and those from the blank were mostly more negative than the measured ones.", "threshold_shift_of_all_cells_V": {"mean": -0.288, "standard_error": 0.068, "cells": 128, "mean_from_the_stack_with_no_layer": -0.024}, "r2SCAN": {"vacuum_step_hafnia_less_silica_eV": -2.01, "slab_gap_eV": 3.683, "highest_filled_state_shares": {"O": 0.92, "Si": 0.03, "Hf": 0.0, "Lu": 0.05, "Pm": 0.0}, "lowest_empty_state_shares": {"O": 0.56, "Si": 0.01, "Hf": 0.28, "Lu": 0.14, "Pm": 0.02}, "threshold_shift_V": 0.595, "largest_force_left_eV_per_angstrom": 0.388, "dopants": {"Lu": {"effective_coordination_number": 4.88, "oxygen_bond_angstrom": 2.161, "share_of_its_oxygens_on_Si": 0.46, "share_of_its_oxygens_on_Hf": 0.68}, "Pm": {"effective_coordination_number": 5.2, "oxygen_bond_angstrom": 2.382, "share_of_its_oxygens_on_Si": 0.33, "share_of_its_oxygens_on_Hf": 0.67}}, "Si_O_Si_bridges": 42, "oxygens_on_one_Si": 13, "O_O_bonds": 0}, "structure_from_the_learned_potentials": {"cell_angstrom": [10.5, 10.5, 29.0], "elements": "O O O O O Si Si O Si Si Si O Si Si O O O Si O Si Si O O Si Si Si O O O O O Si O O O O O O O O Si O O O Si O O O O O O O O Si O O O Si Si O Si Si Si O Si O Si O O O O O Hf O O O Hf O Hf O O O O O O O Hf O O O Hf Hf O O O O Hf O O O O O O Hf Hf O Hf O Hf O O Hf O O Hf Hf O O Hf O Hf O Hf O Hf O Hf O O Hf O Hf O O Hf O O O O O O O Hf Hf Lu O O Lu Pm O Lu O O O Pm Lu O Lu O Lu O O O O", "tags": "10101100000011110010110100110001001100111010000101011100101101001011011021122222121211221221222121211111111222211122211221121112221212122121121111111111111111111111", "positions_angstrom": [[9.521, 7.785, 10.352], [6.463, 9.793, 5.239], [8.353, 6.179, 12.089], [7.145, 3.904, 5.62], [5.846, 5.692, 12.586], [9.304, 0.937, 8.983], [5.062, 9.721, 6.077], [4.737, 3.018, 6.163], [2.286, 0.317, 6.157], [1.471, 7.931, 7.426], [6.609, 5.971, 8.512], [3.157, 4.156, 7.893], [1.85, 5.391, 11.768], [9.537, 6.303, 11.011], [1.236, 8.22, 9.019], [5.377, 1.224, 13.967], [5.326, 6.929, 8.138], [5.747, 4.28, 6.355], [0.505, 6.259, 11.644], [3.699, 2.698, 7.353], [0.24, 8.84, 10.127], [4.278, 2.943, 11.22], [3.79, 0.089, 5.521], [6.048, 10.287, 14.124], [8.681, 3.822, 6.188], [6.807, 9.943, 8.506], [9.994, 10.237, 9.817], [4.748, 8.692, 11.689], [4.597, 8.189, 5.967], [6.177, 4.528, 7.906], [0.676, 4.201, 8.532], [3.752, 1.822, 10.172], [8.748, 3.639, 7.808], [8.982, 10.395, 5.3], [7.449, 5.127, 15.909], [6.731, 5.848, 10.098], [1.889, 9.407, 6.868], [8.011, 6.479, 7.792], [9.654, 2.326, 9.765], [7.682, 0.783, 8.917], [2.152, 4.006, 9.151], [4.516, 2.015, 8.572], [7.268, 10.467, 15.242], [9.978, 0.842, 7.516], [9.97, 1.032, 5.9], [5.452, 10.163, 7.616], [8.366, 7.775, 5.477], [2.275, 2.516, 9.728], [2.732, 6.909, 7.173], [1.08, 9.144, 11.507], [0.962, 0.732, 5.293], [2.913, 0.572, 11.066], [5.38, 0.724, 10.736], [1.899, 10.432, 12.123], [9.45, 2.54, 5.541], [2.49, 1.681, 7.03], [6.815, 10.026, 12.605], [7.912, 9.303, 5.818], [5.821, 9.726, 11.192], [6.625, 9.134, 9.898], [9.066, 6.73, 6.532], [7.039, 5.275, 11.614], [4.341, 6.862, 6.828], [4.889, 5.607, 5.923], [2.171, 10.451, 15.055], [9.337, 5.275, 5.85], [9.715, 3.796, 9.072], [1.507, 4.175, 12.779], [0.046, 7.358, 6.862], [2.45, 5.116, 10.313], [9.338, 5.024, 10.038], [7.828, 9.237, 7.452], [9.655, 9.379, 22.221], [9.362, 1.891, 14.793], [9.376, 5.71, 20.088], [0.268, 0.629, 21.942], [6.986, 7.628, 23.312], [5.835, 2.379, 23.751], [4.395, 2.377, 22.232], [3.027, 9.37, 23.694], [5.711, 4.294, 18.533], [0.583, 5.879, 23.757], [4.429, 6.225, 15.167], [5.835, 5.882, 23.751], [2.886, 9.9, 16.409], [10.372, 5.753, 14.518], [6.987, 4.129, 23.317], [3.026, 5.873, 23.705], [0.58, 7.887, 18.427], [0.268, 4.127, 21.945], [9.652, 2.379, 22.224], [0.688, 9.646, 17.598], [2.99, 0.627, 21.746], [5.515, 4.127, 21.935], [3.026, 2.369, 23.71], [3.505, 4.821, 17.365], [9.654, 5.879, 22.22], [5.259, 8.937, 14.604], [0.583, 2.376, 23.761], [7.091, 8.995, 19.157], [8.362, 3.922, 18.264], [4.298, 2.372, 20.196], [8.569, 7.268, 17.672], [3.369, 2.939, 16.292], [1.777, 5.713, 14.565], [9.528, 9.392, 20.155], [8.668, 7.645, 19.593], [5.516, 7.625, 21.926], [4.398, 5.875, 22.231], [2.993, 7.615, 21.746], [8.274, 2.382, 23.689], [5.215, 7.692, 19.333], [1.547, 0.202, 18.972], [5.259, 3.375, 15.9], [1.735, 7.624, 23.33], [1.733, 4.124, 23.337], [8.243, 4.129, 21.732], [2.358, 1.565, 15.048], [1.782, 6.374, 17.935], [8.243, 0.633, 21.732], [6.984, 0.629, 23.315], [6.902, 6.462, 19.726], [3.31, 0.679, 19.624], [8.274, 9.379, 23.682], [3.739, 4.167, 19.37], [3.167, 2.186, 18.07], [8.452, 0.544, 19.499], [2.99, 4.116, 21.753], [0.584, 9.376, 23.758], [4.4, 9.375, 22.223], [0.73, 0.896, 12.769], [1.735, 0.625, 23.333], [1.818, 4.852, 19.307], [0.271, 7.629, 21.936], [7.304, 4.558, 19.744], [5.835, 9.379, 23.744], [8.275, 5.883, 23.684], [3.439, 7.591, 18.266], [8.245, 7.627, 21.729], [4.394, 9.523, 19.974], [9.538, 2.201, 20.017], [5.513, 0.629, 21.93], [9.129, 6.224, 16.015], [5.552, 5.295, 16.56], [7.526, 8.972, 16.908], [2.005, 7.096, 15.997], [7.317, 3.704, 11.734], [0.688, 2.634, 13.983], [7.572, 2.416, 16.343], [0.63, 10.059, 15.492], [10.33, 4.079, 19.11], [2.74, 6.334, 12.804], [9.305, 10.279, 17.685], [8.79, 8.126, 15.311], [9.325, 10.108, 13.982], [4.685, 7.211, 13.109], [5.783, 7.42, 17.306], [5.909, 2.265, 12.13], [2.559, 9.84, 13.584], [3.981, 8.074, 16.23], [0.082, 5.37, 17.289], [7.141, 1.238, 18.226], [1.882, 3.96, 15.429], [4.39, 5.926, 20.131]]}, "structure_after_r2SCAN": {"cell_angstrom": [10.5, 10.5, 29.0], "elements": "O O O O O Si Si O Si Si Si O Si Si O O O Si O Si Si O O Si Si Si O O O O O Si O O O O O O O O Si O O O Si O O O O O O O O Si O O O Si Si O Si Si Si O Si O Si O O O O O Hf O O O Hf O Hf O O O O O O O Hf O O O Hf Hf O O O O Hf O O O O O O Hf Hf O Hf O Hf O O Hf O O Hf Hf O O Hf O Hf O Hf O Hf O Hf O O Hf O Hf O O Hf O O O O O O O Hf Hf Lu O O Lu Pm O Lu O O O Pm Lu O Lu O Lu O O O O", "tags": "10101100000011110010110100110001001100111010000101011100101101001011011021122222121211221221222121211111111222211122211221121112221212122121121111111111111111111111", "positions_angstrom": [[9.46, 7.748, 10.334], [6.463, 9.793, 5.239], [8.404, 6.068, 12.09], [7.145, 3.904, 5.62], [5.916, 5.492, 12.556], [9.279, 0.931, 8.965], [5.062, 9.721, 6.077], [4.737, 3.018, 6.163], [2.286, 0.317, 6.157], [1.471, 7.931, 7.426], [6.609, 5.971, 8.512], [3.157, 4.156, 7.893], [1.929, 5.452, 11.612], [9.56, 6.266, 10.982], [1.204, 8.209, 9.008], [5.042, 1.156, 14.146], [5.326, 6.929, 8.138], [5.747, 4.28, 6.355], [0.549, 6.263, 11.55], [3.699, 2.698, 7.353], [0.172, 8.808, 10.089], [4.237, 2.989, 11.27], [3.79, 0.089, 5.521], [6.049, 10.389, 14.098], [8.681, 3.822, 6.188], [6.807, 9.943, 8.506], [9.912, 10.197, 9.795], [4.778, 8.852, 11.674], [4.597, 8.189, 5.967], [6.177, 4.528, 7.906], [0.676, 4.201, 8.532], [3.785, 1.846, 10.17], [8.748, 3.639, 7.808], [8.982, 10.395, 5.3], [7.834, 5.131, 15.584], [6.746, 5.846, 10.102], [1.889, 9.407, 6.868], [8.011, 6.479, 7.792], [9.672, 2.302, 9.756], [7.66, 0.81, 8.871], [2.157, 4.028, 9.128], [4.516, 2.015, 8.572], [7.339, 10.67, 15.085], [9.978, 0.842, 7.516], [9.97, 1.032, 5.9], [5.452, 10.163, 7.616], [8.366, 7.775, 5.477], [2.299, 2.566, 9.759], [2.732, 6.909, 7.173], [1.034, 9.104, 11.444], [0.962, 0.732, 5.293], [2.903, 0.541, 10.964], [5.318, 0.893, 10.699], [1.91, 10.362, 12.01], [9.45, 2.54, 5.541], [2.49, 1.681, 7.03], [6.735, 10.406, 12.549], [7.912, 9.303, 5.818], [5.796, 9.921, 11.156], [6.633, 9.23, 9.941], [9.066, 6.73, 6.532], [7.118, 5.161, 11.552], [4.341, 6.862, 6.828], [4.889, 5.607, 5.923], [2.174, 10.274, 14.872], [9.337, 5.275, 5.85], [9.724, 3.768, 9.061], [1.721, 4.165, 12.543], [0.046, 7.358, 6.862], [2.516, 5.242, 10.149], [9.321, 4.989, 10.022], [7.828, 9.237, 7.452], [10.06, 9.288, 21.773], [9.546, 1.951, 14.66], [9.83, 5.623, 19.648], [0.673, 0.539, 21.494], [7.392, 7.538, 22.864], [6.24, 2.288, 23.304], [4.801, 2.286, 21.784], [3.432, 9.28, 23.246], [6.248, 4.228, 17.981], [0.988, 5.789, 23.31], [4.549, 6.223, 14.839], [6.241, 5.792, 23.304], [2.891, 9.704, 16.225], [10.785, 5.552, 14.301], [7.392, 4.039, 22.87], [3.431, 5.783, 23.258], [0.893, 7.856, 18.278], [0.674, 4.037, 21.497], [10.057, 2.289, 21.776], [0.855, 9.662, 17.458], [3.395, 0.537, 21.299], [5.921, 4.036, 21.488], [3.432, 2.279, 23.262], [4.049, 4.479, 16.84], [10.059, 5.789, 21.772], [5.474, 8.924, 14.469], [0.988, 2.286, 23.313], [7.485, 8.932, 18.779], [8.863, 3.833, 17.831], [4.605, 2.3, 19.728], [9.062, 7.39, 17.207], [3.98, 2.542, 15.62], [2.229, 5.579, 14.384], [9.947, 9.376, 19.683], [9.144, 7.579, 19.154], [5.922, 7.535, 21.478], [4.803, 5.785, 21.783], [3.398, 7.524, 21.298], [8.679, 2.292, 23.242], [5.655, 7.574, 18.951], [1.888, 0.334, 18.614], [5.828, 3.374, 15.194], [2.14, 7.534, 22.883], [2.139, 4.034, 22.889], [8.648, 4.038, 21.285], [2.352, 1.373, 14.883], [2.017, 6.358, 17.686], [8.648, 0.543, 21.284], [7.389, 0.539, 22.867], [7.39, 6.381, 19.227], [3.77, 0.58, 19.082], [8.679, 9.289, 23.234], [4.27, 4.08, 18.819], [4.03, 1.701, 17.358], [8.679, 0.509, 19.125], [3.396, 4.026, 21.305], [0.989, 9.286, 23.311], [4.805, 9.285, 21.776], [0.762, 0.846, 12.677], [2.141, 0.534, 22.885], [2.316, 4.668, 18.811], [0.676, 7.539, 21.489], [7.782, 4.477, 19.281], [6.241, 9.288, 23.297], [8.68, 5.792, 23.236], [3.807, 7.378, 17.994], [8.65, 7.536, 21.282], [4.804, 9.408, 19.524], [9.882, 2.133, 19.619], [5.919, 0.538, 21.482], [9.44, 6.283, 15.547], [5.857, 5.216, 16.063], [7.744, 8.928, 16.533], [2.245, 7.013, 15.79], [7.388, 3.587, 11.615], [0.89, 2.664, 13.818], [7.893, 2.538, 16.173], [0.648, 9.872, 15.3], [10.804, 3.932, 18.716], [2.884, 6.389, 12.588], [9.486, 10.374, 17.304], [8.858, 8.142, 14.802], [9.42, 10.288, 13.845], [4.844, 7.179, 12.865], [6.124, 7.375, 16.913], [5.852, 2.404, 12.249], [2.61, 9.706, 13.409], [4.18, 8.014, 16.009], [0.417, 5.348, 16.973], [7.334, 1.381, 18.058], [2.472, 3.754, 15.019], [4.91, 5.753, 19.689]]}, "notes_on_the_results": {"known_limit": "Where our DFT code holds a lanthanide's 4f shell in the core, it uses pslibrary's PAW files with an added f projector. That projector was set by agreement with VASP, so a repeat in VASP isn't wholly independent. "}, "run_times": ["melt and quench of 2 cells with the learned potential PET-MAD, 64 runs (164 atoms): 2,552 to 5,030 s each on 4 vCPUs (AMD EPYC, Intel Xeon).", "r²SCAN relaxation in our DFT code, 128 runs (164 atoms): 147 to 1,136 s each on 16 vCPUs (AMD EPYC, Intel Xeon).", "HSE06 single point in our DFT code, 4 runs (164 atoms): 464 to 1,301 s each on 16 vCPUs (AMD EPYC, Intel Xeon)."]}